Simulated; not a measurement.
{"formula": "Ru5Al4Ge", "space_group": "P4/mmm", "property": "surface energy and work function", "of": {"face": "(1 0 0)", "terminations": ["5 Ru, with Al4Ge at 1.49 Å beneath it as cut", "Al4Ge, with 5 Ru at 1.49 Å beneath it as cut"]}, "method": {"name": "r²SCAN on a slab", "program": "dft", "known_error": "In our r²SCAN tests, work functions were 0.2 eV too low on average and up to 0.7 (37 faces of 16 crystals), and five elements' mean surface energies within 21% of measurement; compounds' are untested."}, "notes": ["The surface stress is rough: in our test on one face of a metal, it went from 0.8 to 1.9 N/m with the mesh and the thickness.", "The cut breaks 35.9 Ru–Al (2.56 to 2.63 Å), 11.2 Ru–Ru (2.99 Å) and 9.0 Ru–Ge (2.56 Å) bonds per nm², besides 9.0 Al–Al (2.99 Å) contacts, for the two new faces together.", "The slab's two sides differ, so its energy and stress are their means, and any pair of numbers is in the order of the terminations.", "The slab is bare and stoichiometric. A learned potential (PET-OMat) chose its cut and starting positions, from which r²SCAN relaxed it, with its middle held. A reconstruction may have been missed, and no other thickness was tried."], "values": {"mean_surface_energy_J_per_m2": 2.77, "work_function_eV": [4.2, 3.49], "mean_tensile_surface_stress_averaged_over_directions_N_per_m": 0.9, "outer_atoms_move_out_from_slab_middle_A": [{"Ru": -0.12}, {"Al": -0.21, "Ge": 0.11}]}, "structure": {"cell": {"a": 2.987, "c": 14.906}, "sites": [["Ru", "1a", 0, 0, 0], ["Ru", "2g", 0, 0, 0.1999], ["Ru", "2g", 0, 0, 0.4029], ["Al", "2h", 0.5, 0.5, 0.0995], ["Al", "2h", 0.5, 0.5, 0.2974], ["Ge", "1d", 0.5, 0.5, 0.5]], "relaxed_in": "r²SCAN", "starting_structure": "a calculated one from the Alexandria database", "slab": {"atoms": 40, "thickness_A": 11.9, "surface_cell": {"a": 2.99, "b": 14.91, "gamma": 90.0}}}, "ground_state": {"method": "r²SCAN", "program": "dft", "energy_above_hull_meV_per_atom": 21, "magnetic_order": "none"}, "run_times": {"this_property": ["The learned potential PET-OMat, first guess at the structure, which DFT may not use (10 atoms): 9 s on 4 vCPUs (AMD EPYC).", "The learned potential PET-OMat, screening and relaxations of candidate slabs, 3 runs (at most 112 atoms): from 49 s (1 face) to 2.5 min (15 faces) on 16 vCPUs (AMD EPYC), summing to 4.3 min.", "r²SCAN relaxation in a fixed cell, 4 runs (cell with vacuum): from 29 s (20 atoms, 81 k-points, 4 steps) to 2.6 min (80 atoms, 21 k-points, 7 steps) on 16 vCPUs, summing to 4.8 min.", "r²SCAN single point, 8 runs: from 16 s (10 atoms, 1,748 k-points) to 1.9 min (80 atoms, 40 k-points, cell with vacuum) on 16 vCPUs, summing to 7.2 min.", "Together these used 4.4 vCPU-hours.", "These runs were for 4 cuts of its faces together."]}}